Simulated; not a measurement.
{"formula": "Ti4AgZn5", "space_group": "P4/mmm", "property": "plasma frequency and Fermi velocity", "method": {"name": "r²SCAN", "program": "The DFT code and BoltzTraP2 26.3.1", "known_error": "In our tests on 28 metals, its plasma frequencies missed the measured ones by 13% in the median and were mostly too high, most of all in the magnets Fe and FeSn, at 1.7 and 2.6 times the measured."}, "notes": ["BoltzTraP2 interpolated the bands from 1300 irreducible k-points. The sums over the Fermi surface are at 300 K, without spin–orbit coupling. The plasma frequency is Drude's, unscreened. All electrons are taken to have one mean free path λ, which isn't calculated. Correlations that make electrons heavier are left out.", "These are the figures of the magnetic order that is given, and can change much with that order.", "The remaining notes are on the crystal's structure and ground state.", "r²SCAN can give a metal moments that are too large, or that the real one lacks, and can choose the wrong order."], "caution": "The crystal's structure or ground state is in some doubt; see the notes after the results.", "values": {"plasma_frequency_eV": 4.2, "rms_fermi_velocity_1e5_m_per_s": 4.92, "resistivity_times_mean_free_path_1e-16_ohm_m2": 14.5, "lowest_plasma_frequency_eV": 2.07, "highest_plasma_frequency_eV": 4.92, "resistivity_times_mean_free_path_along_best_axis_1e-16_ohm_m2": 10.6, "resistivity_times_mean_free_path_along_worst_axis_1e-16_ohm_m2": 53.2}, "structure": {"cell": {"a": 2.822, "c": 19.361}, "sites": [["Ti", "2g", 0, 0, 0.2003], ["Ti", "2g", 0, 0, 0.4004], ["Ag", "1a", 0, 0, 0], ["Zn", "1d", 0.5, 0.5, 0.5], ["Zn", "2h", 0.5, 0.5, 0.0997], ["Zn", "2h", 0.5, 0.5, 0.3001]], "relaxed_in": "r²SCAN", "starting_structure": "a calculated one from the Alexandria database"}, "ground_state": {"method": "r²SCAN", "program": "dft", "energy_above_hull_meV_per_atom": 25, "magnetic_order": "antiferromagnetic"}, "notes_on_the_results": {"notes": ["The plasma frequency is 4.92 eV in the ab plane and 2.07 along c, with a root mean square of 4.20. On their own k-mesh, these sums have 0.43 states per eV and atom at the Fermi level.", "The resistivity times λ is 10.6 × 10⁻¹⁶ Ω m² in the ab plane and 53.2 along c, with a harmonic mean of 14.5.", "The remaining notes are on the crystal's structure and ground state.", "The crystal's relaxation moved far from the starting structure."]}, "run_times": {"this_property": ["r²SCAN single point with band energies, 12 runs (20 atoms, 338 k-points, spin-polarised): from 27 s (bands at 45 k-points) to 2.5 min (bands at 320 k-points) on 16 vCPUs (AMD EPYC), summing to 20 min.", "BoltzTraP2, band interpolation and Boltzmann transport, 5 runs (20 atoms): from 6 s (26 bands, 45 irreducible k-points) to 23 s (30 bands, 1,300 irreducible k-points) on 4 vCPUs (AMD EPYC), summing to 62 s.", "Together these used 5.3 vCPU-hours."]}}